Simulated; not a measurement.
{"formula": "BiCrO3", "space_group": "Pnma", "property": "infrared spectrum", "method": {"name": "r²SCAN+U (U = 1 eV on Cr), from the harmonic vibrations at Γ and the Born charges, with those charges from Berry phases, and with the electronic permittivity in HSE06", "program": "dft", "known_error": "In our tests of r²SCAN on 200 measured infrared and Raman lines of 41 crystals, half of the frequencies were within 1.6% and nine in ten within 7%, soft ones worst, but no intensity was compared with a measurement; none of those tests was on a magnet."}, "notes": ["By symmetry, the optical modes are 7Ag + 5B1g + 7B2g + 5B3g, seen in Raman spectra alone; 9B1u + 7B2u + 9B3u, seen in infrared spectra alone; and 8Au, seen in neither.", "The lines are at their harmonic, transverse frequencies. Stability away from Γ wasn't calculated. Intensities are areas, averaged over directions and for a mole of the formula as it's written. A relative one has the largest as 100, and is null where symmetry forbids the line. Brackets give the direction of the field that is absorbed. Only the main shares of the kinetic energy are given. A line with no motion named may still stretch bonds.", "The values leave out spin–orbit coupling.", "The remaining notes are on the crystal's structure and ground state.", "The measured crystal that matches it was made under high pressure, and may be only metastable at normal pressure.", "In our tests on oxides, the gap in r²SCAN with a U missed measured ones by 0.5 eV on average, and was about as often too wide as too narrow.", "With spin–orbit coupling a gap in r²SCAN+U is usually too narrow, so it needn't be nearer the real one than the gap without.", "r²SCAN+U can choose the wrong magnetic order, or give one to a crystal that really has none."], "caution": "Some of these results are doubtful; see the notes after them.", "structure": {"cell": {"a": 5.574, "b": 7.741, "c": 5.404}, "sites": [["Bi", "4c", 0.0479, 0.25, 0.4921], ["Cr", "4a", 0, 0, 0], ["O", "4c", 0.4764, 0.25, 0.5879], ["O", "8d", 0.2033, 0.5425, 0.6999]], "relaxed_in": "r²SCAN+U (U = 1 eV on Cr)", "starting_structure": "a measured one from the Crystallography Open Database"}, "values": {"infrared_active_lines": 25, "strongest_line_cm-1": 404, "its_intensity_km_per_mol": 743, "total_intensity_km_per_mol": 5783, "highest_polar_longitudinal_frequency_cm-1": 652, "lines": [{"frequency_cm-1": 53, "symmetry": "B3g", "relative_intensity": null, "raman_active": true, "kinetic_energy": "Bi 90%"}, {"frequency_cm-1": 58, "symmetry": "Au", "relative_intensity": null, "raman_active": false, "kinetic_energy": "Bi 99%"}, {"frequency_cm-1": 59, "symmetry": "B2u (∥ b)", "relative_intensity": 85, "raman_active": false, "kinetic_energy": "O 53%, Bi 28%, Cr 19%"}, {"frequency_cm-1": 69, "symmetry": "B2g", "relative_intensity": null, "raman_active": true, "kinetic_energy": "Bi 99%"}, {"frequency_cm-1": 72, "symmetry": "Ag", "relative_intensity": null, "raman_active": true, "kinetic_energy": "Bi 100%"}, {"frequency_cm-1": 93, "symmetry": "Ag", "relative_intensity": null, "raman_active": true, "kinetic_energy": "Bi 90%"}, {"frequency_cm-1": 93, "symmetry": "B3u (∥ a)", "relative_intensity": 10, "raman_active": false, "kinetic_energy": "Bi 83%"}, {"frequency_cm-1": 94, "symmetry": "B1u (∥ c)", "relative_intensity": 53, "raman_active": false, "kinetic_energy": "Bi 56%, O 29%, Cr 16%"}, {"frequency_cm-1": 100, "symmetry": "B1u (∥ c)", "relative_intensity": 30, "raman_active": false, "kinetic_energy": "Bi 67%, O 21%"}, {"frequency_cm-1": 107, "symmetry": "B2g", "relative_intensity": null, "raman_active": true, "kinetic_energy": "Bi 99%"}, {"frequency_cm-1": 122, "symmetry": "B3u (∥ a)", "relative_intensity": 60, "raman_active": false, "kinetic_energy": "Bi 39%, O 35%, Cr 27%"}, {"frequency_cm-1": 138, "symmetry": "B1g", "relative_intensity": null, "raman_active": true, "kinetic_energy": "Bi 95%"}, {"frequency_cm-1": 162, "symmetry": "Au", "relative_intensity": null, "raman_active": false, "kinetic_energy": "O 53%, Cr 47%"}, {"frequency_cm-1": 193, "symmetry": "B1g", "relative_intensity": null, "raman_active": true, "kinetic_energy": "O 100%"}, {"frequency_cm-1": 194, "symmetry": "B2u (∥ b)", "relative_intensity": 0, "raman_active": false, "kinetic_energy": "Cr 65%, O 33%"}, {"frequency_cm-1": 209, "symmetry": "Ag", "relative_intensity": null, "raman_active": true, "kinetic_energy": "O 91%"}, {"frequency_cm-1": 236, "symmetry": "B2g", "relative_intensity": null, "raman_active": true, "kinetic_energy": "O 99%"}, {"frequency_cm-1": 241, "symmetry": "B1u (∥ c)", "relative_intensity": 0, "raman_active": false, "kinetic_energy": "O 85%"}, {"frequency_cm-1": 247, "symmetry": "Au", "relative_intensity": null, "raman_active": false, "kinetic_energy": "Cr 83%, O 17%"}, {"frequency_cm-1": 255, "symmetry": "B3u (∥ a)", "relative_intensity": 2, "raman_active": false, "kinetic_energy": "O 54%, Cr 46%"}, {"frequency_cm-1": 262, "symmetry": "B3g", "relative_intensity": null, "raman_active": true, "kinetic_energy": "O 90%"}, {"frequency_cm-1": 281, "symmetry": "Ag", "relative_intensity": null, "raman_active": true, "kinetic_energy": "O 99%"}, {"frequency_cm-1": 282, "symmetry": "Au", "relative_intensity": null, "raman_active": false, "kinetic_energy": "O 85%, Cr 15%"}, {"frequency_cm-1": 289, "symmetry": "B1u (∥ c)", "relative_intensity": 25, "raman_active": false, "kinetic_energy": "O 65%, Cr 32%"}, {"frequency_cm-1": 305, "symmetry": "B3u (∥ a)", "relative_intensity": 0, "raman_active": false, "kinetic_energy": "O 48%, Cr 47%"}, {"frequency_cm-1": 314, "symmetry": "Ag", "relative_intensity": null, "raman_active": true, "kinetic_energy": "O 99%"}, {"frequency_cm-1": 316, "symmetry": "B2u (∥ b)", "relative_intensity": 49, "raman_active": false, "kinetic_energy": "Cr 50%, O 47%"}, {"frequency_cm-1": 321, "symmetry": "B2g", "relative_intensity": null, "raman_active": true, "kinetic_energy": "O 99%"}, {"frequency_cm-1": 333, "symmetry": "B3u (∥ a)", "relative_intensity": 97, "raman_active": false, "kinetic_energy": "O 55%, Cr 44%"}, {"frequency_cm-1": 344, "symmetry": "B3u (∥ a)", "relative_intensity": 1, "raman_active": false, "kinetic_energy": "O 65%, Cr 31%"}, {"frequency_cm-1": 349, "symmetry": "B2u (∥ b)", "relative_intensity": 2, "raman_active": false, "kinetic_energy": "Cr 98%"}, {"frequency_cm-1": 352, "symmetry": "Au", "relative_intensity": null, "raman_active": false, "kinetic_energy": "Cr 84%, O 15%"}, {"frequency_cm-1": 354, "symmetry": "B1u (∥ c)", "relative_intensity": 0, "raman_active": false, "kinetic_energy": "Cr 77%, O 21%"}, {"frequency_cm-1": 355, "symmetry": "B1g", "relative_intensity": null, "raman_active": true, "kinetic_energy": "O 96%"}, {"frequency_cm-1": 359, "symmetry": "B2g", "relative_intensity": null, "raman_active": true, "kinetic_energy": "O 99%"}, {"frequency_cm-1": 364, "symmetry": "B1u (∥ c)", "relative_intensity": 2, "raman_active": false, "kinetic_energy": "Cr 92%"}, {"frequency_cm-1": 370, "symmetry": "Au", "relative_intensity": null, "raman_active": false, "kinetic_energy": "O 58%, Cr 42%"}, {"frequency_cm-1": 389, "symmetry": "Ag", "relative_intensity": null, "raman_active": true, "kinetic_energy": "O 100%"}, {"frequency_cm-1": 396, "symmetry": "B3g", "relative_intensity": null, "raman_active": true, "kinetic_energy": "O 100%"}, {"frequency_cm-1": 400, "symmetry": "B2u (∥ b)", "relative_intensity": 48, "raman_active": false, "kinetic_energy": "O 76%, Cr 24%"}, {"frequency_cm-1": 404, "symmetry": "B1u (∥ c)", "relative_intensity": 100, "raman_active": false, "kinetic_energy": "O 73%, Cr 27%"}, {"frequency_cm-1": 409, "symmetry": "B3u (∥ a)", "relative_intensity": 2, "raman_active": false, "kinetic_energy": "O 60%, Cr 39%"}, {"frequency_cm-1": 454, "symmetry": "B1u (∥ c)", "relative_intensity": 6, "raman_active": false, "kinetic_energy": "O 94%"}, {"frequency_cm-1": 484, "symmetry": "B2g", "relative_intensity": null, "raman_active": true, "kinetic_energy": "O 100%"}, {"frequency_cm-1": 492, "symmetry": "B2u (∥ b)", "relative_intensity": 1, "raman_active": false, "kinetic_energy": "O 86%", "motion": "stretches Cr–O"}, {"frequency_cm-1": 492, "symmetry": "B3u (∥ a)", "relative_intensity": 75, "raman_active": false, "kinetic_energy": "O 86%", "motion": "stretches Cr–O"}, {"frequency_cm-1": 495, "symmetry": "Au", "relative_intensity": null, "raman_active": false, "kinetic_energy": "O 86%", "motion": "stretches Cr–O"}, {"frequency_cm-1": 512, "symmetry": "B1u (∥ c)", "relative_intensity": 45, "raman_active": false, "kinetic_energy": "O 92%", "motion": "stretches Cr–O"}, {"frequency_cm-1": 515, "symmetry": "Au", "relative_intensity": null, "raman_active": false, "kinetic_energy": "O 86%", "motion": "stretches Cr–O"}, {"frequency_cm-1": 517, "symmetry": "B2u (∥ b)", "relative_intensity": 69, "raman_active": false, "kinetic_energy": "O 87%", "motion": "stretches Cr–O"}, {"frequency_cm-1": 517, "symmetry": "B3u (∥ a)", "relative_intensity": 14, "raman_active": false, "kinetic_energy": "O 73%, Cr 27%"}, {"frequency_cm-1": 531, "symmetry": "B1g", "relative_intensity": null, "raman_active": true, "kinetic_energy": "O 100%", "motion": "stretches Cr–O"}, {"frequency_cm-1": 533, "symmetry": "Ag", "relative_intensity": null, "raman_active": true, "kinetic_energy": "O 100%", "motion": "stretches Cr–O"}, {"frequency_cm-1": 540, "symmetry": "B3g", "relative_intensity": null, "raman_active": true, "kinetic_energy": "O 100%", "motion": "stretches Cr–O"}, {"frequency_cm-1": 627, "symmetry": "B1g", "relative_intensity": null, "raman_active": true, "kinetic_energy": "O 99%", "motion": "stretches Cr–O"}, {"frequency_cm-1": 648, "symmetry": "B2g", "relative_intensity": null, "raman_active": true, "kinetic_energy": "O 100%", "motion": "stretches Cr–O"}, {"frequency_cm-1": 671, "symmetry": "B3g", "relative_intensity": null, "raman_active": true, "kinetic_energy": "O 100%", "motion": "stretches Cr–O"}]}, "ground_state": {"method": "r²SCAN+U", "program": "dft", "energy_above_hull_meV_per_atom": 20, "magnetic_order": "antiferromagnetic"}, "notes_on_the_results": {"notes": ["The field's k-mesh was a little too coarse. So HSE06's response is corrected by half of the change that PBEsol+U shows from that mesh to a converged one, since HSE06's electronic permittivity changed by about that share in our tests. Uncorrected, the mean electronic permittivity is 6.42. In our tests HSE06's electronic permittivity was 5% below the measured one in MnO, and 7 to 25% below PBEsol+U's in four oxides.", "The second strongest line, at 333 cm⁻¹, is 97% as strong as the strongest, so a small error could make them change places.", "The Born charges, as means over directions and each element's atoms, are 5.21 for Bi, 3.49 for Cr and −2.90 for O."]}, "run_times": {"this_property": ["r²SCAN+U finite-difference Γ-point phonons with their ground state (20 atoms, 72 k-points, spin-polarised): 11 min on 16 vCPUs (AMD EPYC).", "r²SCAN+U single point with Berry-phase polarisation, 18 runs (20 atoms, 144 k-points, spin-polarised): 73 s to 2.3 min each on 16 vCPUs (AMD EPYC), summing to 33 min.", "HSE06 single point (20 atoms, 24 k-points, spin-polarised): 34 s on 16 vCPUs (AMD EPYC).", "HSE06 DFPT permittivity and Born charges with their ground state (20 atoms, 24 k-points, spin-polarised): 21 min on 32 vCPUs (AMD EPYC).", "PBEsol+U single point (20 atoms, 36 k-points, spin-polarised): 9 s on 4 vCPUs (AMD EPYC).", "PBEsol+U single point (20 atoms, 180 k-points, spin-polarised): 11 s on 16 vCPUs (AMD EPYC).", "PBEsol+U single point with band energies, 2 runs (20 atoms, 180 k-points, spin-polarised): 18 s (bands at 25 k-points) and 19 s (bands at 101 k-points) on 16 vCPUs (AMD EPYC).", "PBEsol+U DFPT permittivity and Born charges with their ground state, 2 runs (20 atoms, spin-polarised): 82 s (24 k-points) and 6.5 min (72 k-points, 384-point k-mesh for the field's response in a reduced basis) on 16 vCPUs (AMD EPYC).", "Together these used 25 vCPU-hours."]}}